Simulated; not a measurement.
{"formula": "FeH2P3O10", "space_group": "P2_1/c", "property": "orbital make-up of the electronic states", "method": {"name": "r²SCAN+U (U = 2.5 eV on Fe), with Löwdin's projections of the states", "program": "our DFT code", "known_error": "In our tests on eleven compounds of Cr to Ni, VASP's U, which acts on other orbitals than our DFT code's, gave the d states 1 to 9 points more of the valence edge, in one made the lowest empty state another band's, and moved the d states' centre up by up to 0.4 eV and the anion's p down by up to 0.6 in the five where those were compared, while another choice of orbitals often changes a share by 10 to 60% of itself."}, "notes": ["Our DFT code projects the states on free atoms' orbitals, made orthogonal by Löwdin's method, and our own script averages over energy, so counts and shares are approximate.", "A shell's centre is the mean energy of the middle 80% of its filled states, over all its element's atoms, and its marks are the means around their 10% and 90% points. Its count includes its share of the bonds, so a formally empty shell has one too.", "What a shell has below the lowest energy that is counted, as in the 2s bands of N, O and F, is left out, so its count can be short.", "Energies are from the valence-band top, and states are counted down to −12 eV. A shell may have gaps between its marks, so its centre is a mean and needn't be a level. Weight in a distant band can pull a mark far out, and the centre too.", "The U lowers the filled states of the shell that it acts on and raises the empty ones, so these figures depend on its size.", "The shares of the highest filled and the lowest empty state are means over any states that are degenerate with them. Those within 0.3 eV can differ, since a flatter band nearby can outweigh that state.", "The rest of the states lies in shells that aren't named, such as most elements' outer s, or in no orbital, as between the atoms. Most metals' empty p shells aren't projected on, so their neighbours' counts and shares take in part of that weight.", "The remaining notes are on the crystal's structure and ground state.", "In our tests on oxides, the gap in r²SCAN with a U missed measured ones by 0.5 eV on average, and was about as often too wide as too narrow.", "r²SCAN+U can choose the wrong magnetic order, or give one to a crystal that really has none."], "structure": {"cell": {"a": 7.408, "b": 8.845, "c": 12.386, "beta": 112.93}, "sites": [["Fe", "4e", 0.2516, 0.0687, 0.2065], ["H", "4e", 0.2211, 0.1426, 0.4419], ["H", "4e", 0.2426, 0.6779, 0.8876], ["P", "4e", 0.1441, 0.108, 0.7917], ["P", "4e", 0.2084, 0.62, 0.4765], ["P", "4e", 0.352, 0.1077, 0.6325], ["O", "4e", 0.0098, 0.1424, 0.0755], ["O", "4e", 0.0716, 0.5742, 0.7528], ["O", "4e", 0.2002, 0.2282, 0.3149], ["O", "4e", 0.2044, 0.0831, 0.5048], ["O", "4e", 0.2281, 0.0392, 0.7032], ["O", "4e", 0.2594, 0.0201, 0.9093], ["O", "4e", 0.3018, 0.5827, 0.6043], ["O", "4e", 0.3184, 0.7417, 0.9547], ["O", "4e", 0.3973, 0.2288, 0.1654], ["O", "4e", 0.4711, 0.5087, 0.8409]], "relaxed_in": "r²SCAN+U (U = 2.5 eV on Fe)", "starting_structure": "a calculated one from the Materials Project"}, "values": {"filled_shells": {"Fe 3d": {"electrons_per_atom": 5.6, "centre_eV": -5.44, "lower_mark_eV": -7.3, "upper_mark_eV": -1.6}, "H 1s": {"electrons_per_atom": 0.4, "centre_eV": -7.48, "lower_mark_eV": -9.8, "upper_mark_eV": -4.2}, "P 3p": {"electrons_per_atom": 1.1, "centre_eV": -5.63, "lower_mark_eV": -9.5, "upper_mark_eV": -2.1}, "O 2p": {"electrons_per_atom": 5.0, "centre_eV": -3.01, "lower_mark_eV": -7.4, "upper_mark_eV": -0.6}}, "shares_within_0.3_eV_of_the_valence_band_top_percent": {"O 2p": 90, "Fe 3d": 8, "the rest": 2}, "shares_within_0.3_eV_of_the_conduction_band_bottom_percent": {"Fe 3d": 90, "O 2p": 8, "P 3p": 1, "the rest": 1}, "shares_of_the_highest_filled_state_percent": {"O 2p": 90, "Fe 3d": 8, "the rest": 2}, "shares_of_the_lowest_empty_state_percent": {"Fe 3d": 91, "O 2p": 7, "P 3p": 1, "the rest": 1}}, "ground_state": {"method": "r²SCAN+U", "program": "our DFT code", "energy_above_hull_meV_per_atom": 0, "magnetic_order": "antiferromagnetic"}, "run_times": {"this_property": ["Our DFT code, r²SCAN+U single point with density of states (64 atoms, 36 k-points, 280-point k-mesh for the density of states, spin-polarised): 13 min on 16 vCPUs (AMD EPYC)."]}}